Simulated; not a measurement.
{"material": "amorphous ZrO₂", "defect": "Au in place of Zr", "method": "These results are calculated by density functional theory, in the hybrid HSE06 unless a key names another functional. The film is modelled by 6 periodic cells, with no surface, which were chosen from 12 for a low energy and a wide gap. First the learned potential PET-MAD-S 1.6 quenched them from the melt at about 70 K/ps, with springs to keep hot anions from pairing. r²SCAN then aged each by keeping whichever of over 100 local disturbances lowered it, and r²SCAN+rVV10 relaxed it to zero stress. Plain r²SCAN then relaxed its atoms once more. Each site is a random Zr atom of a cell. The film only relaxes about the defect, and isn't melted or annealed with it, so an impurity that was there during growth may be bonded otherwise. Our plane-wave PAW DFT code relaxed each charge at fixed volume and spin, first in r²SCAN (500 eV) from distorted starts and from the neighbouring charges' structures, and then in HSE06 (450 eV) from the best of those, at Γ. Spin–orbit coupling and zero-point motion are left out. Charged cells have Kumagai and Oba's correction, and vertical levels that of Gake et al., both in our own code, with the film's dielectric constants from perturbation theory in r²SCAN, at Γ in one to three of its cells.", "known_error": "In our tests, mostly on vacancies, H and main-group guests in oxides and nitrides, a site's thermodynamic level in HSE06 moved by 0.05 eV in VASP at the same structures (root mean square), by 0.2 in a cell four times as large, and by 0.2 with 60% more starts, which moved a mean of six sites by 0.1. Most hardly moved, and a few by 1 eV or more. Those starts moved HSE06's vertical levels by 0.4 eV, and formation energies in both HSE06 and r²SCAN by 0.2, apart from two sites in Si₃N₄. Where we compared them, HSE06's gaps of such cells lay from about 1.5 eV under measured ones (SiO₂ and AlN) to about 1 over (Nb₂O₅), so whether a level near an edge is in a real film's gap isn't settled.", "check_against_measurements": "In HSE06, eleven vertical levels in amorphous oxides were 0.9 eV from measured absorption, photoemission and detrapping energies (root mean square), which misses our bar of 0.6, though an absorption also has the attraction that these leave out. The error in a change was 1.2 eV, against 2.1 for predicting none. HSE06's thermodynamic levels in two silicate glasses failed against redox potentials in melts: under 80% of pairs were in order, and changes were worse than predicting none. A melt compensates each charge and these cells don't, and the errors follow the defect's charge, by about 1 eV for each unit.", "definitions": "A level is the Fermi level at which two relaxed charges are equal in energy, whatever barrier lies between them. A vertical level keeps the atoms of its first charge, and has no attraction between electron and hole. Each method's edges are its own highest filled and lowest empty levels of the same cell with nothing added. They can be tail states, and they and the film's own traps can lie on the miscoordinated atoms that a fast quench leaves. U is the level at which a charge gains an electron less that at which it loses one. It is given only at sites where every carrier is on or beside the defect, and the spin on the Au changes in both steps with no bond between anions made or broken, so its mean needn't be the difference of the mean levels. A carrier counts as spread if under about half of it lies in a sphere of 15 atoms' volume. So small a cell can't hold a shallow, hydrogen-like state. A state with no unpaired electron is spin-restricted. Each method has its own state of each charge, which is the lowest that it found, except that one with a spread carrier has to be 0.7 eV lower to count, and one with a carrier trapped elsewhere 0.5 eV. Charges that weren't tried can be lower, as the film itself can trap further carriers. A bond is any contact within 0.45 Å of the covalent radii's sum that no third atom bridges at over 80°. Formation energies have the Fermi level at the method's own valence edge, and exchange atoms with fcc Au and ω-Zr. They leave out what the glass itself gained, where undoing the defect shows a gain. If the Au held all the change, its formal valence would be the charge plus 4. An atom's spin or share is that in its Voronoi cell.", "charges_tried": ["0", "−1", "−2", "−3"], "site": "5 of 6", "place_angstrom": [9.01, 5.92, 2.86], "bonds_of_the_Zr_that_was_there_in_r2scan": "O at 2.05, O at 2.09, O at 2.14, O at 2.14, O at 2.17, O at 2.19, O at 2.50 Å", "the_host_cells_atoms_by_number_of_bonds_in_r2scan": {"O": {"2": 2, "3": 42, "4": 27, "5": 1}, "Zr": {"5": 1, "6": 13, "7": 16, "8": 6}}, "structure_before_relaxing_made_from_the_r2scan_host": {"lattice_angstrom": [[11.204, 0.225, 0.148], [0.222, 10.818, -0.21], [0.147, -0.21, 11.094]], "positions_angstrom": {"O1": [10.89, 10.2, 6.5], "O2": [0.36, 4.47, 8.98], "O3": [2.7, 1.7, 4.26], "O4": [1.97, 10.28, 7.81], "O5": [10.08, 2.82, 10.54], "O6": [5.48, 2.83, 4.78], "O7": [5.04, 0.45, 3.21], "O8": [6.17, 8.89, 4.09], "O9": [1.92, 9.09, 10.5], "O10": [4.14, 3.15, 9.76], "O11": [0.84, 1.11, 2.37], "O12": [7.77, 1.85, 2.73], "O13": [2.63, 1.55, 0.39], "O14": [1.19, 3.8, 0.32], "O15": [4.67, 7.08, 9.78], "O16": [3.24, 2.9, 6.46], "O17": [1.28, 7.68, 4.29], "O18": [2.52, 5.21, 7.84], "O19": [7.47, 0.06, 6.06], "O20": [2.7, 5.44, 1.47], "O21": [10.28, 1.81, 4.56], "O22": [6.87, 7.38, 0.7], "O23": [0.3, 4.13, 6.04], "O24": [10.19, 2.56, 7.76], "O25": [10.8, 9.93, 1.43], "O26": [4.38, 7.54, 1.71], "O27": [7.12, 6.85, 3.22], "O28": [11.03, 7.25, 10.78], "O29": [4.79, 0.23, 5.97], "O30": [9.69, 4.94, 4.52], "O31": [9.7, 10.87, 9.05], "O32": [9.7, 5.46, 0.85], "O33": [10.07, 2.91, 2.05], "O34": [9.14, 7.84, 1.9], "O35": [2.51, 10.11, 5.38], "O36": [2.15, 5.13, 4.26], "O37": [9.0, 8.88, 10.55], "O38": [9.23, 0.97, 0.76], "O39": [6.36, 2.26, 7.9], "O40": [8.51, 8.19, 6.68], "O41": [6.8, 10.05, 9.03], "O42": [8.43, 10.26, 3.4], "O43": [9.81, 7.74, 4.38], "O44": [4.18, 0.34, 8.48], "O45": [7.2, 5.64, 5.64], "O46": [0.42, 6.78, 6.59], "O47": [3.89, 7.79, 4.62], "O48": [4.35, 9.53, 10.66], "O49": [1.83, 1.82, 8.64], "O50": [10.95, 10.18, 3.94], "O51": [1.6, 7.66, 1.62], "O52": [2.91, 10.03, 2.82], "O53": [8.48, 4.42, 7.31], "O54": [7.82, 2.66, 5.45], "O55": [4.72, 5.53, 3.45], "O56": [4.66, 5.13, 5.95], "O57": [5.74, 7.42, 6.9], "O58": [7.32, 7.23, 9.29], "O59": [0.99, 1.46, 6.32], "O60": [2.79, 7.69, 7.61], "O61": [0.53, 0.34, 10.2], "O62": [7.14, 1.96, 10.75], "O63": [0.31, 8.46, 8.47], "O64": [6.81, 9.99, 0.74], "O65": [9.6, 6.25, 8.82], "O66": [7.54, 4.67, 2.09], "O67": [2.15, 6.25, 10.26], "O68": [5.98, 4.94, 8.21], "O69": [3.77, 3.03, 2.38], "O70": [11.19, 6.23, 2.79], "O71": [7.97, 4.44, 10.28], "O72": [5.27, 4.54, 0.44], "Zr73": [6.42, 3.89, 6.37], "Zr74": [3.07, 7.94, 0.08], "Zr75": [6.74, 1.24, 4.27], "Zr76": [5.82, 5.89, 1.76], "Zr77": [6.13, 8.51, 10.31], "Zr78": [9.62, 4.12, 9.04], "Zr79": [8.42, 3.24, 0.89], "Zr80": [3.2, 1.03, 2.34], "Zr81": [0.26, 2.06, 0.53], "Zr82": [7.96, 0.06, 10.62], "Zr83": [11.11, 0.8, 8.26], "Zr84": [11.08, 8.49, 2.81], "Zr85": [0.84, 6.49, 8.65], "Zr86": [8.92, 6.85, 10.73], "Zr87": [10.99, 9.47, 10.43], "Zr88": [6.07, 3.49, 9.68], "Zr89": [9.68, 0.8, 2.75], "Zr90": [4.27, 6.28, 7.85], "Zr91": [3.67, 3.69, 4.51], "Zr92": [6.09, 0.3, 7.6], "Zr93": [0.67, 5.75, 0.69], "Zr94": [7.34, 8.83, 2.36], "Zr95": [0.93, 0.61, 4.47], "Zr96": [1.55, 3.49, 7.53], "Zr97": [9.26, 9.5, 5.44], "Zr98": [7.84, 6.55, 7.5], "Zr99": [3.29, 3.73, 0.51], "Zr100": [2.96, 0.88, 6.88], "Zr101": [2.69, -0.08, 9.9], "Zr102": [9.7, 3.31, 5.79], "Zr103": [1.42, 8.63, 6.53], "Zr104": [5.75, 6.85, 4.9], "Zr105": [2.85, 6.77, 3.14], "Zr106": [4.32, 9.78, 4.24], "Zr107": [0.25, 5.83, 4.84], "Au108": [9.01, 5.92, 2.86]}}, "gap_in_hse06_ev": 5.26, "gap_in_r2scan_ev": 4.09, "levels": [{"charges": "0/−1", "above_valence_edge_in_hse06_ev": 0.66, "below_conduction_edge_in_hse06_ev": 4.6, "above_valence_edge_in_r2scan_ev": 0.4, "notes_on_hse06": ["Here the spin changes on the atoms beside the Au, and hardly on the Au itself."]}, {"charges": "−1/−2", "above_valence_edge_in_hse06_ev": 2.89, "below_conduction_edge_in_hse06_ev": 2.37, "above_valence_edge_in_r2scan_ev": 2.07}, {"charges": "−2/−3", "above_valence_edge_in_hse06_ev": 2.33, "below_conduction_edge_in_hse06_ev": 2.93, "above_valence_edge_in_r2scan_ev": 1.62}, {"charges": "−1/−3", "above_valence_edge_in_hse06_ev": 2.61, "below_conduction_edge_in_hse06_ev": 2.65, "above_valence_edge_in_r2scan_ev": 1.84}], "vertical_levels": [{"from_charge": "0", "to_charge": "−1", "above_valence_edge_in_hse06_ev": 1.94, "below_conduction_edge_in_hse06_ev": 3.32}, {"from_charge": "−1", "to_charge": "−2", "above_valence_edge_in_hse06_ev": 4.41, "below_conduction_edge_in_hse06_ev": 0.85}, {"from_charge": "−2", "to_charge": "−1", "above_valence_edge_in_hse06_ev": 0.79, "below_conduction_edge_in_hse06_ev": 4.47}, {"from_charge": "−2", "to_charge": "−3", "above_valence_edge_in_hse06_ev": 3.53, "below_conduction_edge_in_hse06_ev": 1.73}, {"from_charge": "−3", "to_charge": "−2", "above_valence_edge_in_hse06_ev": 1.36, "below_conduction_edge_in_hse06_ev": 3.9}], "u_by_charge_in_hse06_ev": {"−2": -0.56}, "states_in_hse06": [{"charge": "0", "unpaired_electrons": 1, "carriers": "on or beside the defect", "lowest_of_the_charges_tried_at_fermi_levels": "below 0.66 eV", "formation_energy_in_r2scan_ev": 12.57, "bonds_of_the_added_Au": "O at 1.95, O at 1.96, O at 1.97, O at 1.99 Å", "atoms_with_most_spin": [{"atom": "O66", "spin": 0.66, "from_the_added_atom_angstrom": 2.0, "bonds": "Au at 1.95, Zr at 2.16, Zr at 2.65 Å"}, {"atom": "O12", "spin": 0.19, "from_the_added_atom_angstrom": 3.7, "bonds": "Zr at 1.99, Zr at 2.28, Zr at 2.29 Å"}], "other_minima": [{"uncorrected_energy_over_this_in_hse06_ev": -0.38, "unpaired_electrons": 1, "carriers": "some trapped elsewhere in the film"}, {"uncorrected_energy_over_this_in_hse06_ev": 0.07, "unpaired_electrons": 1}, {"uncorrected_energy_over_this_in_hse06_ev": 0.15, "unpaired_electrons": 1}], "unpaired_electrons_tried_in_either_method": [1, 3], "starts": {"HSE06": 4, "r²SCAN": 16}, "largest_force_ev_per_angstrom": 0.023, "relaxed_positions_of_atoms_that_moved_over_0.15_angstrom": {"O11": [0.99, 1.17, 2.42], "O20": [2.84, 5.52, 1.31], "O23": [0.21, 4.24, 6.15], "O27": [6.89, 6.79, 3.09], "O32": [9.8, 5.47, 0.67], "O33": [10.09, 2.67, 1.96], "O34": [9.14, 8.0, 1.84], "O38": [8.91, 0.83, 0.83], "O41": [6.75, 9.93, 8.94], "O43": [9.94, 7.9, 4.47], "O60": [3.02, 7.81, 7.39], "O62": [7.07, 1.79, 10.62], "O64": [6.8, 9.83, 0.65], "O66": [7.74, 4.4, 2.21], "O71": [7.97, 4.23, 10.32], "O72": [5.4, 4.38, 0.54], "Zr76": [5.66, 5.97, 1.72], "Zr79": [8.36, 2.92, 0.77], "Zr82": [7.91, -0.1, 10.51], "Zr85": [0.65, 6.45, 8.62], "Au108": [9.46, 5.23, 2.62]}}, {"charge": "−1", "unpaired_electrons": 0, "carriers": "on or beside the defect", "lowest_of_the_charges_tried_at_fermi_levels": "above 0.66 eV and below 2.61 eV", "formation_energy_in_r2scan_ev": 12.97, "correction_included_in_hse06_ev": 0.04, "bonds_of_the_added_Au": "O at 1.97, O at 1.99, O at 2.00, O at 2.01 Å", "unpaired_electrons_tried_in_either_method": [0, 2], "starts": {"HSE06": 1, "r²SCAN": 17}, "largest_force_ev_per_angstrom": 0.021, "relaxed_positions_of_atoms_that_moved_over_0.15_angstrom": {"O11": [0.97, 1.19, 2.43], "O18": [2.41, 5.31, 7.79], "O27": [6.96, 6.85, 3.19], "O32": [9.8, 5.5, 0.61], "O33": [10.05, 2.71, 2.01], "O34": [9.17, 8.02, 1.84], "O38": [9.0, 0.86, 0.81], "O43": [9.98, 7.89, 4.48], "O52": [3.03, 9.98, 2.75], "O60": [3.0, 7.81, 7.39], "O62": [7.04, 1.82, 10.7], "O66": [7.64, 4.55, 2.05], "O71": [7.92, 4.24, 10.27], "O72": [5.35, 4.37, 0.52], "Zr79": [8.3, 3.0, 0.85], "Zr85": [0.67, 6.46, 8.61], "Au108": [9.43, 5.3, 2.56]}}, {"charge": "−2", "unpaired_electrons": 1, "carriers": "on or beside the defect", "formation_energy_in_r2scan_ev": 15.04, "correction_included_in_hse06_ev": 0.24, "bonds_of_the_added_Au": "O at 1.97, O at 1.99, O at 2.23 Å", "atoms_with_most_spin": [{"atom": "Au108", "spin": 0.54}, {"atom": "O27", "spin": 0.2, "from_the_added_atom_angstrom": 2.2, "bonds": "Zr at 2.13, Zr at 2.18, Zr at 2.20, Au at 2.23 Å"}], "other_minima": [{"uncorrected_energy_over_this_in_hse06_ev": 0.07, "unpaired_electrons": 1}], "unpaired_electrons_tried_in_either_method": [1], "starts": {"HSE06": 2, "r²SCAN": 12}, "largest_force_ev_per_angstrom": 0.029, "relaxed_positions_of_atoms_that_moved_over_0.15_angstrom": {"O10": [4.23, 2.67, 9.99], "O13": [2.52, 1.49, 0.5], "O24": [10.29, 2.65, 7.83], "O27": [7.01, 6.7, 3.2], "O30": [9.66, 5.03, 4.79], "O32": [9.84, 5.39, 0.32], "O43": [9.9, 7.9, 4.48], "O66": [7.21, 4.53, 1.75], "O68": [5.8, 4.81, 8.26], "O71": [7.9, 4.22, 10.23], "O72": [5.06, 4.74, 0.2], "Zr76": [5.67, 5.91, 1.67], "Zr78": [9.65, 4.2, 9.17], "Zr94": [7.44, 8.69, 2.36], "Au108": [8.41, 4.98, 3.27]}}, {"charge": "−3", "unpaired_electrons": 0, "carriers": "on or beside the defect", "lowest_of_the_charges_tried_at_fermi_levels": "above 2.61 eV", "formation_energy_in_r2scan_ev": 16.66, "correction_included_in_hse06_ev": 0.58, "bonds_of_the_added_Au": "O at 1.98, O at 2.01 Å", "unpaired_electrons_tried_in_either_method": [0, 2], "starts": {"HSE06": 1, "r²SCAN": 11}, "largest_force_ev_per_angstrom": 0.037, "relaxed_positions_of_atoms_that_moved_over_0.15_angstrom": {"O10": [4.26, 2.66, 10.0], "O27": [6.82, 6.87, 3.14], "O30": [9.68, 5.02, 4.81], "O32": [9.84, 5.38, 0.35], "O43": [9.9, 7.9, 4.49], "O66": [7.15, 4.48, 1.78], "O68": [5.81, 4.82, 8.25], "O71": [7.91, 4.28, 10.25], "O72": [5.02, 4.78, 0.17], "Au108": [8.43, 4.8, 3.29]}}]}